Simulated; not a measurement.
{"formula": "Au3Sb2", "space_group": "C2/c", "property": "electric field gradients and quadrupole couplings", "method": {"name": "r²SCAN", "program": "dft", "known_error": "These runs use's own PAW data, which differ from the ground state's."}, "notes": ["The gradients are for atoms at rest. Vzz is the tensor's principal value of largest size. A coupling is the size of eQVzz/h, for the isotope's tabulated quadrupole moment Q (Stone, IAEA, INDC(NDS)-0833, 2021). A site's number counts its element's sites in the structure's order.", "Spin–orbit coupling is left out, which can move the gradients at and beside Au and Sb. In our tests it moved some heavy elements' by next to nothing, and Bi's in Bi₂Se₃ by over half."], "caution": "Some of these results are doubtful; see the notes after them.", "values": {"sites": {"Au1": {"Vzz_1e21_V_per_m2": 21.3, "asymmetry": 0.12, "Vzz_axis": "at 85° to its shortest bond (to Sb)", "isotope": "197Au", "quadrupole_coupling_size_MHz": 282, "highest_NQR_line_MHz": 141}, "Au2": {"Vzz_1e21_V_per_m2": 15.0, "asymmetry": 0.44, "Vzz_axis": "at 60° to its shortest bond (to Sb)", "isotope": "197Au", "quadrupole_coupling_size_MHz": 199, "highest_NQR_line_MHz": 102}, "Sb": {"Vzz_1e21_V_per_m2": 9.25, "asymmetry": 0.99, "isotope": "121Sb", "quadrupole_coupling_size_MHz": 121, "highest_NQR_line_MHz": 32.2}}}, "structure": {"cell": {"a": 12.074, "b": 6.629, "c": 8.021, "beta": 131.62}, "sites": [["Au", "4e", 0, 0.0577, 0.25], ["Au", "8f", 0.1282, 0.299, 0.7739], ["Sb", "8f", 0.1286, 0.3094, 0.1612]], "relaxed_in": "r²SCAN", "starting_structure": "a calculated one from the Alexandria database"}, "ground_state": {"method": "r²SCAN", "program": "dft", "energy_above_hull_meV_per_atom": 46, "magnetic_order": "none"}, "notes_on_the_results": {"notes": ["By Löwdin's projections in the DFT code, Au1's d orbitals hold 9.71 electrons, and dxy + dx²−y² − (dxz + dyz)/2 − dz² is −0.13, with z along the axis of Vzz; Au2's d orbitals hold 9.64 electrons, and dxy + dx²−y² − (dxz + dyz)/2 − dz² is −0.07, with z along the axis of Vzz. These counts move charge from anions to cations, so they compare only between sites with like neighbours, and to about 0.03 electron. A positive imbalance makes Vzz more positive, but uneven p orbitals, which aren't counted, often outweigh it.", "The gradient at Au1 and Au2 is less sure than the known error says. Those of linear gold(I) were 11 to 38% too small, and those of square-planar gold(III) up to 1.9 mm/s off, most of all where the measured one is near zero.", "At Sb, a coarser mesh of k-points may change the gradient by up to a quarter, or by 0.04 × 10²¹ V/m² where it is small.", "Where the asymmetry is near 1, Vzz's sign and axis say little."]}, "run_times": {"this_property": ["r²SCAN single point with electric field gradients (10 atoms, 1,764 k-points): 86 s on 16 vCPUs (Intel Xeon).", "r²SCAN single point with electric field gradients on a coarser k-mesh as a check (10 atoms, 768 k-points): 43 s on 16 vCPUs (Intel Xeon).", "r²SCAN single point (10 atoms, 360 k-points): 22 s on 16 vCPUs (Intel Xeon).", "Together these used 40 vCPU-minutes."]}}